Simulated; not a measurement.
{"formula": "RbLuS2", "space_group": "R-3m", "property": "lattice thermal conductivity", "of": {"temperature_K": 600}, "method": {"name": "the phonons' Boltzmann equation with three-phonon, four-phonon and isotope scattering, and wave-like tunnelling between branches, on forces from r²SCAN+rVV10", "program": "The DFT code, phono3py 4.13 and FourPhonon 1.3, with our own scripts for the force constants", "known_error": "In our test of r²SCAN near 300 K on 44 crystals that are bonded in three dimensions, it lay typically 13% above single crystals' measured values and 50% above polycrystals', and one in ten was off by a factor of 2."}, "notes": ["The conductivity is a mean over directions, for the perfect lattice as it is at 0 K, whether or not that survives to this temperature.", "The force constants were fitted to the forces in 108 randomly displaced supercells, with Born charges found by perturbation theory with r²SCAN.", "The strongest bonds set the cubic forces' share, which says little of a loosely held atom.", "The carriers' medians are weighted by the heat that each mode carries, and that of the free path needn't be the product of the other two. These medians follow whichever modes still carry the heat, so more scattering can raise them.", "Branches are counted from the lowest at each wavevector.", "The phonons' mesh has 3,969 wavevectors, and a listed mode's share of the heat is that of all its equivalent wavevectors together. The modes nearest Γ also stand for the longer waves that the mesh misses, so their shares, and those of the lowest frequencies, depend on the mesh. The four-phonon rates are sampled at random, so the lifetime and share of a mode that is scattered mostly that way can be far off.", "Tunnelling between branches is in the conductivity, and is left out of the shares of the heat and of the medians.", "The grains' walls are taken to scatter every phonon. The values by axis within one grain have the bulk crystal's tunnelling.", "Wavevectors q are in the reciprocal axes of the conventional cell.", "The remaining notes are on the crystal's structure and ground state.", "The gap in r²SCAN+rVV10 is typically 20 to 30% too narrow, by our tests."], "values": {"conductivity_W_per_m_K": 2.3, "conductivity_by_axis_W_per_m_K": {"a": 2.7, "b": 2.7, "c": 1.6}, "isotopically_pure_conductivity_W_per_m_K": 2.3, "conductivity_in_100_nm_grains_W_per_m_K": 1.9, "conductivity_by_axis_within_one_100_nm_grain_W_per_m_K": {"a": 2.2, "b": 2.2, "c": 1.2}, "frequency_below_which_heat_is_carried_in_100_nm_grains_cm-1": {"50%": 63, "90%": 116}, "percent_of_heat_by_the_lowest_three_branches_in_100_nm_grains": 72, "lattice_thermal_diffusivity_mm2_per_s": 1.4, "isochoric_heat_capacity_MJ_per_m3_K": 1.59, "heat_carriers": {"median_free_path_nm": 13, "median_speed_km_per_s": 2.0, "median_lifetime_ps": 6.3, "percent_of_heat_capacity_that_carries_half_the_heat": 3.3}, "frequency_below_which_heat_is_carried_cm-1": {"50%": 57, "90%": 106}, "percent_of_heat_by_frequency_cm-1": {"0 to 25": 17, "25 to 50": 24, "50 to 75": 31, "75 to 100": 16, "100 to 125": 6, "125 to 150": 1, "150 to 175": 0, "175 to 200": 0, "200 to 225": 2, "over 225": 4}, "percent_of_heat_by_branch": {"1": 29, "2": 24, "3": 23, "4": 4, "5": 11, "6": 3, "7 to 12": 6}, "modes_that_carry_the_most_heat": [{"branch": 3, "at": "q = (1/21, 0, 0)", "equivalent_wavevectors": 6, "frequency_cm-1": 21, "speed_km_per_s": 4.5, "lifetime_ps": 27, "percent_of_heat": 2.7}, {"branch": 1, "at": "q = (0, 1/21, 1/3)", "equivalent_wavevectors": 6, "frequency_cm-1": 17, "speed_km_per_s": 2.6, "lifetime_ps": 66, "percent_of_heat": 2.1}, {"branch": 2, "at": "q = (1/21, 0, 1/3)", "equivalent_wavevectors": 6, "frequency_cm-1": 17, "speed_km_per_s": 2.6, "lifetime_ps": 60, "percent_of_heat": 1.9}, {"branch": 3, "at": "q = (0, 0, 1/3)", "equivalent_wavevectors": 2, "frequency_cm-1": 21, "speed_km_per_s": 4.2, "lifetime_ps": 54, "percent_of_heat": 1.9}, {"branch": 2, "at": "q = (1/21, 0, 0)", "equivalent_wavevectors": 6, "frequency_cm-1": 12, "speed_km_per_s": 2.7, "lifetime_ps": 40, "percent_of_heat": 1.5}, {"branch": 3, "at": "q = (0, 1/21, 1/3)", "equivalent_wavevectors": 6, "frequency_cm-1": 27, "speed_km_per_s": 4.0, "lifetime_ps": 17, "percent_of_heat": 1.2}, {"branch": 3, "at": "q = (1/21, 1/21, 0)", "equivalent_wavevectors": 6, "frequency_cm-1": 35, "speed_km_per_s": 4.2, "lifetime_ps": 16, "percent_of_heat": 1.1}, {"branch": 3, "at": "q = (0, 2/21, 1/3)", "equivalent_wavevectors": 6, "frequency_cm-1": 41, "speed_km_per_s": 3.8, "lifetime_ps": 20, "percent_of_heat": 1.0}], "heat_capacity_weighted_anharmonic_linewidth_percent_of_frequency": 3.3, "cubic_forces_at_classical_thermal_displacements_percent_of_harmonic": 28, "four_phonon_percent_of_heat_carrying_phonons_scattering": 20, "tunnelling_percent_of_conductivity": 4}, "structure": {"cell": {"a": 3.951, "c": 22.792}, "sites": [["Rb", "3a", 0, 0, 0], ["Lu", "3b", 0, 0, 0.5], ["S", "6c", 0, 0, 0.2302]], "relaxed_in": "r²SCAN+rVV10", "starting_structure": "a measured one from the Crystallography Open Database"}, "ground_state": {"method": "r²SCAN+rVV10", "program": "dft", "energy_above_hull_meV_per_atom": 0, "magnetic_order": "none"}, "notes_on_the_results": {"notes": ["The conductivity would be 33% higher without four-phonon scattering, and 4% lower in the relaxation-time approximation.", "Our own correction for the longest sound waves, which phono3py's mesh samples poorly, gives 6% of the conductivity.", "Tunnelling isn't calculated again for the mean values without four-phonon scattering, with one isotope of each element and in grains, but is held at 0.10 W/(m K).", "By the fitted force constants, the lowest optical mode at Γ is 75 cm⁻¹, moving the atoms mostly perpendicular to c, with 71% of its kinetic energy on Rb and 28% on Lu; and the lowest mode of the waves that double the cell, at q = (0, 0, 3/2), is 40 cm⁻¹, moving the atoms mostly perpendicular to c, with 81% of its kinetic energy on Lu and 19% on S.", "A separate calculation of its harmonic spectrum, by frozen waves, found no imaginary mode at its own wavevectors."]}, "run_times": {"this_property": ["Drawing of randomly displaced supercells: 1 s on 4 vCPUs (AMD EPYC).", "r²SCAN+rVV10 single point, 56 runs: from 9 s (28 atoms, 10 k-points) to 24 s (32 atoms, 24 k-points) on 16 vCPUs (AMD EPYC), summing to 11 min.", "r²SCAN+rVV10 single point, 56 runs: from 9 s (16 atoms, 2×2×2 k-mesh) to 25 s (24 atoms, 12 k-points) on 4 vCPUs (AMD EPYC), summing to 16 min.", "r²SCAN DFPT permittivity and Born charges with their ground state (4 atoms, 100 k-points, further k-points of its own for the field's response): 22 s on 4 vCPUs (AMD EPYC).", "phono3py and FourPhonon, phonon Boltzmann transport with three-phonon scattering and randomly sampled four-phonon processes, after a fit of force constants to given forces (4 atoms, 3,969 three-phonon q-points): 4.3 min on 16 vCPUs (AMD EPYC).", "Together these used 5.3 vCPU-hours."]}}